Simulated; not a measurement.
{"formula": "LaTiO3", "space_group": "R-3c", "property": "magnetic ground state among collinear orders", "method": {"name": "r²SCAN+U (U = 1.4 eV on Ti)", "program": "dft", "known_error": "On oxides and halides with a U in our tests, it told rightly whether a magnet has a net moment or is an antiferromagnet in 158 of 184, missed measured ordered moments by 0.3 μB on average, and gave an order to 10 of 11 that really have none. Its competing phases and elements may have used one too. Put on one zero, their energies agreed within 0.13 meV per atom in nine of ten, but about one magnetic run in fifty ended in another state."}, "notes": ["The moments are spins alone, and a site's is that within a sphere whose radius is about 0.4 of its atom's shortest bond.", "A U can give moments to a compound with one d electron that really has none, as it does the metal SrVO₃, and VO₂, whose ions really pair."], "caution": "Some of these results are doubtful; see the notes after them.", "structure": {"cell": {"a": 5.749, "c": 13.13}, "sites": [["La", "6a", 0, 0, 0.25], ["Ti", "6b", 0, 0, 0], ["O", "18e", 0.4184, 0, 0.25]], "relaxed_in": "r²SCAN+U (U = 1.4 eV on Ti)", "starting_structure": "a calculated one from the Open Quantum Materials Database"}, "values": {"magnetic_order": "antiferromagnetic", "kind_of_order_is_decided_in_this_method": true, "net_moment_μB_per_formula_unit": 0.0, "site_moments_μB": {"Ti": [0.64, -0.64]}, "list_of_orders": [{"order": "the ground state's order (spins opposed in all of the Ti–Ti pairs at 3.98 Å and none at 5.49 Å)", "energy_meV_per_magnetic_atom": -20}, {"order": "spins opposed in 2/3 of the Ti–Ti pairs at 3.98 Å and 2/3 at 5.49 Å", "energy_meV_per_magnetic_atom": -14.7}, {"order": "spins opposed in half of the Ti–Ti pairs at 3.98 Å and 1/3 at 5.49 Å", "energy_meV_per_magnetic_atom": -9.8}, {"order": "spins opposed in half of the Ti–Ti pairs at 3.98 Å and all at 5.49 Å", "energy_meV_per_magnetic_atom": -9.1}, {"order": "parallel spins", "energy_meV_per_magnetic_atom": 0}]}, "measured": ["Measured on LaTiO3 (phase not stated): saturation moment per atom 0.0014 μB (polycrystal, 4.2 K, weak ferromagnet, approximate value)."], "ground_state": {"method": "r²SCAN+U", "program": "dft", "energy_above_hull_meV_per_atom": 11}, "notes_on_the_results": {"notes": ["By their coarse meshes of k-points, the list's energies can be several meV off.", "The crystal lies 11 meV per atom above another structure of this formula, a measured one (COD 1532652) in space group Pnma.", "Spins are opposed in all of the Ti–Ti pairs at 3.98 Å and in none at 5.49 Å. The spins form alternating (101) layers, 2.3 Å apart. The pairs that O bridges at over 140° are Ti–O–Ti at 3.98 Å (153°), all opposed.", "No state is clearly lower than this one, of those found from nine collinear starts. The list's distances and energies, per Ti, are from rougher runs with fewer k-points, on the structure to which parallel spins first relaxed. With the full k-points, and relaxed only where that promised a gain, this state lies 7.7 meV per Ti below parallel spins. Relaxing this order promised next to no gain, so its structure is the one to which the parallel start relaxed. The list leaves out further states, from −8.7 up.", "Parallel spins gain 12.8 meV per Ti when they are relaxed from bonds that are long and short in turn from ion to ion, which the starting structure's symmetry forbids. That shifts atoms by up to 0.04 Å, and the gain includes any tilts or other moves that come with it. The comparison of the orders is with that state, and so holds a change of structure, and perhaps of the orbitals' filling, that the list's differences don't.", "The electrons with a U may settle in several states, and this is the lowest that a search found in this cell."]}}